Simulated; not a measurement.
{"formula": "Sr5V3O12Br", "space_group": "P6_3/m", "property": "phonon spectrum", "method": {"name": "harmonic phonons by finite displacements in r²SCAN", "program": "The DFT code for the forces and phonopy 4.13 for the interpolation, with our own scripts for the force constants and sums", "known_error": "In our tests of r²SCAN on insulators without moments, the highest optical frequency at Γ, without any longitudinal shift, was typically 1.3% from the measured one (91 crystals) and the entropy at 298 K 1.2% (62), with nine in ten within about 6 and 4%, but one soft polar mode was 30% too low."}, "notes": ["The force constants are from frozen waves at 4 distinct wavevectors, on a superlattice that is at least 14 Å across.", "The LO–TO splitting is from Born charges and ε∞ found by perturbation theory with r²SCAN.", "The sums over the modes are given whether or not the crystal survives to each temperature, and leave out anharmonicity and thermal expansion.", "An instability between the calculated wavevectors could be missed, as could a weak one to a uniform strain.", "The Debye temperature is that of a Debye spectrum with the same mean frequency, and can lie far from the usual one, which rests on the sound waves.", "The dispersion's lines are in the reciprocal axes of the conventional cell, and run from Γ up to the wave that doubles the primitive cell. A point with * is interpolated, which is least sure for the lowest branches, and can make a real mode imaginary. At ζ = 0 the longitudinal modes have their shift for that direction. Only the lowest and the highest modes are listed, and … stands for the rest.", "The remaining notes are on the crystal's structure and ground state.", "In our tests on thirteen oxides of pentavalent V, the gap in r²SCAN was from 13% narrower than the measured one to 30% wider, and more often wider."], "structure": {"cell": {"a": 10.353, "c": 7.271}, "sites": [["Sr", "4f", "1/3", "2/3", 0.0035], ["Sr", "6h", 0.2611, 0.005, 0.25], ["V", "6h", 0.4103, 0.3744, 0.25], ["O", "6h", 0.1531, 0.6598, 0.25], ["O", "6h", 0.532, 0.1343, 0.25], ["O", "12i", 0.0964, 0.3568, 0.5627], ["Br", "2b", 0, 0, 0]], "relaxed_in": "r²SCAN", "starting_structure": "a calculated one from the Materials Project"}, "values": {"has_imaginary_modes": false, "highest_frequency_cm-1": 911, "optical_frequencies_at_gamma_cm-1": [56, 61, 61, 61, 61, 67, 68, 68, 78, 78, 80, 85, 85, 88, 88, 89, 94, 94, 97, 97, 102, 104, 107, 112, 112, 114, 125, 125, 126, 130, 133, 133, 135, 145, 145, 148, 151, 151, 153, 153, 158, 158, 161, 166, 168, 168, 175, 175, 177, 177, 182, 182, 184, 190, 195, 202, 202, 209, 210, 212, 212, 231, 231, 233, 236, 236, 236, 240, 240, 337, 340, 344, 344, 345, 345, 347, 347, 353, 360, 360, 364, 367, 367, 388, 388, 389, 389, 394, 394, 394, 395, 408, 411, 411, 418, 422, 437, 437, 447, 802, 802, 803, 803, 813, 814, 822, 830, 830, 832, 832, 833, 833, 851, 853, 854, 854, 866, 868, 869, 869, 870, 870, 911], "frequencies_at_zone_boundary_cm-1": {"M": [42, 46, 48, 48, 49, 59, 61, 62, 68, 69, 75, 77, 78, 80, 80, 83, 85, 88, 90, 93, 95, 98, 102, 103, 107, 110, 110, 115, 119, 122, 123, 126, 130, 130, 133, 133, 135, 139, 141, 146, 148, 152, 157, 158, 161, 161, 165, 165, 167, 174, 180, 180, 180, 185, 188, 192, 196, 198, 203, 204, 210, 217, 223, 224, 229, 229, 233, 236, 240, 242, 243, 248, 337, 340, 343, 345, 346, 347, 348, 350, 354, 356, 360, 361, 367, 370, 379, 385, 387, 389, 392, 394, 400, 404, 405, 408, 412, 417, 420, 440, 441, 446, 799, 803, 808, 811, 816, 820, 824, 826, 830, 830, 836, 841, 843, 847, 849, 861, 864, 866, 866, 868, 869, 895, 896, 910], "L": [42, 42, 56, 56, 59, 59, 65, 65, 74, 74, 81, 81, 84, 84, 89, 89, 91, 91, 98, 98, 106, 106, 112, 112, 116, 116, 119, 119, 122, 122, 125, 125, 135, 135, 138, 138, 143, 143, 147, 147, 150, 150, 154, 154, 156, 156, 160, 160, 169, 169, 179, 179, 181, 181, 182, 182, 186, 186, 199, 199, 218, 218, 220, 220, 224, 224, 234, 234, 241, 241, 245, 245, 340, 340, 345, 345, 349, 349, 353, 353, 358, 358, 361, 361, 377, 377, 382, 382, 386, 386, 389, 389, 398, 398, 406, 406, 419, 419, 422, 422, 433, 433, 800, 800, 806, 806, 810, 810, 825, 825, 829, 829, 839, 839, 859, 859, 862, 862, 863, 863, 871, 871, 877, 877, 899, 899], "A": [54, 54, 54, 54, 72, 72, 75, 75, 75, 75, 79, 79, 79, 79, 92, 92, 92, 92, 95, 95, 98, 98, 112, 112, 112, 112, 120, 120, 121, 121, 121, 121, 131, 131, 133, 133, 145, 145, 145, 145, 150, 150, 162, 162, 162, 162, 162, 162, 164, 164, 164, 164, 184, 184, 184, 184, 184, 184, 205, 205, 221, 221, 221, 221, 223, 223, 234, 234, 241, 241, 241, 241, 343, 343, 346, 346, 346, 346, 356, 356, 356, 356, 370, 370, 377, 377, 377, 377, 388, 388, 388, 388, 391, 391, 411, 411, 418, 418, 418, 418, 437, 437, 802, 802, 802, 802, 811, 811, 821, 821, 821, 821, 859, 859, 859, 859, 859, 859, 869, 869, 870, 870, 870, 870, 898, 898]}, "dispersion_cm-1": {"(ζ, 0, 0)": {"ζ = 0": [0, 0, 0, 56, 61, 61, 61, 63, 67, 68, 68, 78, 78, 80, 85, 85, 88, 88, 89, 94, 94, 97, 102, "…", 868, 869, 869, 870, 907, 911], "ζ = 1/4*": [25, 26, 37, 52, 56, 60, 60, 62, 67, 71, 73, 76, 78, 79, 85, "…", 868, 869, 881, 905, 910], "ζ = 1/2": [42, 46, 48, 49, 49, 59, 61, 62, 68, 69, 75, 77, 78, 80, 80, "…", 868, 869, 895, 896, 910]}, "(ζ, ζ, 0)": {"ζ = 0": [0, 0, 0, 56, 61, 61, 61, 63, 67, 68, 68, 78, 78, 80, 85, 85, 88, 88, 89, 94, 94, 97, 102, "…", 868, 869, 869, 870, 907, 911], "ζ = 1/3*": [49, 49, 50, 53, 53, 53, 63, 63, 65, 66, 72, 74, 74, 74, 86, 86, 87, 87, 92, 95, 99, "…", 864, 864, 867, 867, 869, 899, 901, 901], "ζ = 1/2": [42, 46, 48, 49, 49, 59, 61, 62, 68, 69, 75, 77, 78, 80, 80, "…", 868, 869, 895, 896, 910]}, "(0, 0, ζ)": {"ζ = 0": [0, 0, 0, 57, 61, 61, 61, 61, 67, 68, 68, 78, 78, 80, 85, 85, 88, 88, 89, 94, 94, 97, 97, 102, 104, "…", 868, 869, 869, 870, 870, 905, 911], "ζ = 1/4*": [31, 31, 62, 62, 63, 64, 64, 66, 72, 72, 73, 77, 77, 82, 84, 84, 90, 90, 93, 99, 99, 102, 105, 105, "…", 868, 868, 871, 872, 872, 902, 904], "ζ = 1/2": [54, 54, 54, 54, 72, 72, 75, 75, 75, 75, 79, 79, 79, 79, 92, 92, 92, 92, 95, 95, 98, 98, 112, 112, 112, 112, 120, 120, 121, 121, 121, 121, 131, 131, 133, 133, 145, 145, 145, 145, 150, 150, 162, 162, 162, 162, "…", 859, 859, 859, 859, 859, 859, 869, 869, 870, 870, 870, 870, 898, 898]}}, "density_of_states": {"bin_width_cm-1": 50, "percent_of_modes": [2, 15, 16, 13, 11, 0, 5, 12, 7, 0, 0, 0, 0, 0, 0, 1, 9, 8, 1]}, "mean_frequency_cm-1": 332, "mean_frequency_by_element_cm-1": {"Sr": 127, "V": 425, "O": 414, "Br": 104}, "debye_temperature_of_the_mean_frequency_K": 637, "widest_gap_cm-1": 350, "branch_groups": [{"branches": 72, "range_cm-1": [0, 256], "kinetic_energy_percent": {"Sr": 41, "O": 39, "V": 12}}, {"branches": 30, "range_cm-1": [337, 447], "kinetic_energy_percent": {"O": 88, "V": 11}}, {"branches": 24, "range_cm-1": [797, 911], "kinetic_energy_percent": {"O": 75, "V": 25}}], "zero_point_energy_meV_per_atom": 61.8, "vibrational_free_energy_meV_per_atom": {"50 K": 61, "100 K": 59, "200 K": 45, "298 K": 23, "600 K": -81, "1000 K": -274}, "vibrational_entropy_J_per_K_mol_atoms": {"50 K": 2.7, "100 K": 8.2, "200 K": 17.8, "298 K": 25.0, "600 K": 40.0, "1000 K": 52.1}, "isochoric_heat_capacity_J_per_K_mol_atoms": {"50 K": 5.2, "100 K": 10.9, "200 K": 16.6, "298 K": 19.5, "600 K": 23.0, "1000 K": 24.2}, "isochoric_specific_heat_at_298_K_J_per_g_K": 0.476, "mean_on_site_force_constant_N_per_m": {"Sr": 102, "V": 830, "O": 230, "Br": 58}, "rms_displacement_along_one_axis_at_298_K_Å": {"Sr": 0.101, "V": 0.085, "O": 0.123, "Br": 0.114}, "rms_displacement_along_one_axis_at_0_K_Å": {"Sr": 0.043, "V": 0.04, "O": 0.066, "Br": 0.048}, "rms_displacement_by_axis_at_298_K_Å": {"Sr": {"c": 0.084, "perpendicular to c": 0.108}, "V": {"c": 0.082, "perpendicular to c": 0.086}, "O": {"c": 0.112, "perpendicular to c": 0.129}, "Br": {"c": 0.115, "perpendicular to c": 0.113}}}, "ground_state": {"method": "r²SCAN", "program": "dft", "energy_above_hull_meV_per_atom": 0, "magnetic_order": "none"}, "notes_on_the_results": {"notes": ["The optical frequencies at Γ are without the shift of the longitudinal modes, which takes none above the highest.", "The zone's boundary is listed only where a wave doubles the cell. The softest mode there has 56% of its kinetic energy on Sr, 25% on O and 19% on V, and moves the atoms mostly perpendicular to c. O moves furthest."]}, "run_times": {"this_property": ["r²SCAN single point, 109 runs: from 19 s (42 atoms, 48 k-points) to 2.8 min (84 atoms, 24 k-points) on 16 vCPUs (AMD EPYC), summing to 2.6 h.", "r²SCAN DFPT permittivity and Born charges with their ground state (42 atoms, 36 k-points, further k-points of its own for the field's response): 55 s on 16 vCPUs (AMD EPYC).", "phonopy, phonon spectrum and thermal properties from given force constants (42 atoms): 11 s on 4 vCPUs (AMD EPYC).", "phonopy, phonon density of states from given force constants (42 atoms): 5 s on 4 vCPUs (AMD EPYC).", "phonopy, phonon dispersion from given force constants (42 atoms): 2 s on 4 vCPUs (AMD EPYC).", "Together these used 42 vCPU-hours."]}}